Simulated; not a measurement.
{"formula": "Pd6Ag2Ge", "space_group": "P-62m", "property": "optical response and colour of a metal", "method": {"name": "r²SCAN", "program": "dft", "known_error": "In our tests on 21 metals, its reflectance near 633 nm missed the measured one by 4 percentage points in the median, but by 19 to 28 in copper, TiN and AuAl₂, and in an earlier test by 38 in VN."}, "notes": ["The spectrum is that of independent particles, without local fields or spin–orbit coupling. The free electrons' damping isn't calculated, but taken as 0.1 eV. The transitions between bands are smeared by 0.1 eV, and their lifetimes, which would smooth peaks and dips, are left out.", "A reflectance is a flat surface's at normal incidence, and the colour is that of its mirror reflection in daylight. They and ε are means over polarisations. The film is free-standing and has that mean ε, and the sunlight is AM1.5G. The sphere is far smaller than the wavelength, and a value for a range is a mean over photon energy.", "r²SCAN puts the filled d bands of Ag too high, so any transitions from them begin too low, in a true metal by some tenths of an eV.", "The lowest plasmon is taken as the first energy at which ε₁ rises through zero with an ε₂ under 2, or under 5 if that zero is sharp."], "values": {"unscreened_plasma_energy_of_free_electrons_eV": 4.95, "least_unscreened_plasma_energy_over_polarisations_eV": 4.5, "polarisation_of_plasmon_and_onset": "along c", "lowest_plasmon_eV": null, "interband_onset_eV": null, "reflectance_percent": {"450 nm": 55, "550 nm": 57, "633 nm": 61, "650 nm": 61}, "permittivity_at_633_nm": {"ε1": -7.4, "ε2": 18}, "interband_ε2": {"0.5 eV": 78, "0.75 eV": 41, "1 eV": 35, "1.25 eV": 36, "1.5 eV": 24, "2 eV": 17, "3 eV": 10, "5 eV": 5.0}, "plasmonic_quality_−ε1/ε2_at_633_nm": 0.41, "colour_CIELAB": {"L*": 81, "a*": 2, "b*": 2, "C*": 3}, "sunlight_absorbed_by_an_opaque_piece_percent": 36, "daylight_through_a_10_nm_film_percent": 26, "width_of_hyperbolic_range_eV": 0.0, "absorption_of_a_small_sphere_in_water_um2_per_um3": {"400 to 700 nm": 19, "700 to 1350 nm": 4.9}, "mean_interband_ε2_from_800_to_2500_nm": 39}, "structure": {"cell": {"a": 7.529, "c": 2.842}, "sites": [["Pd", "3f", 0.2746, 0, 0], ["Pd", "3g", 0.6353, 0, 0.5], ["Ag", "2c", "1/3", "2/3", 0], ["Ge", "1b", 0, 0, 0.5]], "relaxed_in": "r²SCAN", "starting_structure": "a calculated one from the Alexandria database"}, "ground_state": {"method": "r²SCAN", "program": "dft", "energy_above_hull_meV_per_atom": 64, "magnetic_order": "none"}, "notes_on_the_results": {"notes": ["The free electrons' plasma energy is 4.95 eV (4.5 across c and 5.7 along c). The plasmon is given for light polarised along c, where the crystal conducts best. That polarisation's ε₁ first rises through zero at 4.98 eV, but with an ε₂ of 4.6 that is too damped to count as a plasmon. With such a loss a zero counts only if its width is under a fifth of its energy, and this one's width is 4.01 eV. That polarisation has no plasmon up to 24 eV.", "Up to 8 eV, the mean ε₂ of the transitions between bands has a local peak of 87 at 0.4 eV. For light polarised along c, the ε₂ of the transitions between bands is already over 1 at 0.3 eV, the lowest energy that is looked at, so no onset is given.", "At 633 nm, depending on the polarisation, it reflects 64% across c and 56% along c, a contrast of 8 points.", "The absorption of a small sphere of it in water has no strong, clear peak between 0.5 and 5 eV, but rises to 82 μm² per μm³ by 5 eV. The sphere's plasmon needs ε₁ near −3.5 and a small ε₂.", "From 5.81 eV to 6.60 eV, ε₁ is negative for one polarisation and positive for another, and that is the widest of several such stretches. But to count as hyperbolic it has to be larger in size than ε₂ in both, and no such range is 0.05 eV wide. Within that stretch it comes nearest at 6.31 eV, where ε is −0.64 + 3.3i across c and 0.83 + 4.2i along c."]}, "run_times": {"this_property": ["r²SCAN single point with independent-particle optics (9 atoms, 540 k-points, 157 bands, k·p interpolation between the k-points): 2.4 min on 4 vCPUs (Intel Xeon)."]}}